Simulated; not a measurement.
{"formula": "Ba2SmOsO6", "space_group": "Fm-3m", "property": "band gap and magnetic moments under pressure", "method": {"name": "r²SCAN, from cells of slightly less and more volume with the shape and atoms relaxed, at 0 K", "program": "our DFT code", "known_error": "In our tests of r²SCAN on nine mostly stiff crystals without moments, the gap's dE/d ln V was on average 1.0 eV from the measured one and its dE/dP 7 meV per GPa, though a soft crystal's error per GPa can be many times that, and those tests say nothing of a magnet's slopes; none of those tests used our PAW files with 4f in the core."}, "notes": ["With 4f held in the core, the band edges are those of the other electrons, and the real crystal may have a 4f level between them.", "The slopes leave out spin–orbit coupling, which can change them.", "The remaining notes are on the crystal's structure and ground state.", "Sm is calculated as trivalent, with its 4f electrons held in the core, so their moment and levels are left out. Its PAW file is pslibrary's, regenerated with an added f projector that was set by agreement with VASP.", "Sm's empty 4f level may really lie below the conduction band, and narrow the gap.", "The ground state's values with spin–orbit coupling are our DFT code's without it, plus the changes that VASP finds in r²SCAN, since our DFT code can't add it with our PAW files that hold 4f electrons in the core.", "The magnetic orders were compared without spin–orbit coupling, which is strong on Os, and can change which is lowest.", "r²SCAN can choose the wrong magnetic order, or give one to a crystal that really has none."], "caution": "Some of these results are doubtful; see the notes after them.", "values": {"gap_slope_with_pressure_meV_per_GPa": -13.3, "gap_slope_with_log_volume_eV": 1.99, "least_direct_gap_slope_with_log_volume_eV": 1.64, "log_moment_slope_with_log_volume": 0.19, "hydrostatic_bulk_modulus_GPa": 150}, "structure": {"cell": {"a": 8.473}, "sites": [["Ba", "8c", 0.25, 0.25, 0.25], ["Sm", "4a", 0, 0, 0], ["Os", "4b", 0.5, 0.5, 0.5], ["O", "24e", 0.2685, 0, 0]], "relaxed_in": "r²SCAN", "starting_structure": "a calculated one from the Materials Project"}, "ground_state": {"method": "r²SCAN", "program": "our DFT code", "energy_above_hull_meV_per_atom": 0, "band_gap_eV": 0.72, "band_gap_with_spin_orbit_eV": 0.72, "magnetic_order_without_4f_moments": "antiferromagnetic"}, "notes_on_the_results": {"notes": ["With 2% less and more volume (steps of 0.02 in ln V), and the shape and atoms relaxed, in the same magnetic order, the pressure changes by +3.14 and −2.87 GPa, which is a bulk modulus of 150 GPa.", "The r²SCAN gap changes by −41 meV when squeezed and by +39 meV when stretched, so dE/d ln V is 1.99 eV and dE/dP is −13.3 meV per GPa.", "The least direct gap changes by −34 meV when squeezed and by +32 meV when stretched, so its dE/d ln V is 1.64 eV and its dE/dP is −10.9 meV per GPa.", "The integral of the spin density's size, which is 0.29 μB per atom, changes by −0.38% when squeezed and by +0.36% when stretched, so d ln m/d ln V is 0.19.", "Its elastic constants didn't settle whether the structure is mechanically stable, and these results are for it with its symmetry kept.", "The remaining notes are on the crystal's structure and ground state.", "Without a U, the gap in r²SCAN of a compound with moments on an open d shell can be several times too narrow."]}, "run_times": {"this_property": ["Our DFT code, r²SCAN relaxation in a fixed cell, 5 runs (20 atoms, 150 k-points, spin-polarised): from 13 s (2 steps) to 21 s (3 steps) on 16 vCPUs (AMD EPYC), summing to 80 s.", "Our DFT code, r²SCAN single point with band energies, 3 runs (20 atoms, 150 k-points, bands at 17 k-points, spin-polarised): 14 to 16 s each on 16 vCPUs (AMD EPYC), summing to 45 s.", "Together these used 33 vCPU-minutes."]}}